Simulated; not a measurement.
{"material": "β-Al₁.₅Ga₀.₅O₃/β-AlGaO₃ on β-Al₁.₅Ga₀.₅O₃(001)", "family": "junctions of β-Ga₂O₃'s alloys", "design": {"substrate": "beta-Al1.5Ga0.5O3", "face": "001", "first": "beta-Al1.5Ga0.5O3", "second": "beta-AlGaO3"}, "junction": "β-Al₁.₅Ga₀.₅O₃/β-AlGaO₃ on β-Al₁.₅Ga₀.₅O₃(001)", "structure": "β-gallia", "substrate": "β-Al₁.₅Ga₀.₅O₃", "face": "(001)", "method": {"program": "dft", "version": "0.2.0 for most permittivities and relaxations of superlattices", "settings": "PAW at 520 eV. Each layer is relaxed in r²SCAN as a strained bulk crystal. Its band edges are those of a dielectric-dependent hybrid, which is PBE0 with its share of exact exchange set once to the inverse of the layer's electronic permittivity in r²SCAN. r²SCAN adds the shifts from a finer k-mesh and from spin–orbit coupling. The potentials at the atoms of an r²SCAN superlattice line up the two layers, whose middles are held while the interfaces relax, and the barriers are the mean of its two interfaces'."}, "check_against_measurements": {"summary": "The barrier for electrons was compared with 10 measured junctions of β-(Al,Ga)₂O₃ on β-Ga₂O₃ (Bhuiyan et al., 2020, 2021 and 2023; Wakabayashi et al., 2018), each a valence offset from photoemission plus measured gaps, with up to 52% Al, which was rounded to eighths. Its mean error was 0.07 eV in a value and 0.12 eV in a change between two junctions, but nine of the ten come from one laboratory and are uncertain by 0.15 to 0.2 eV, and four are on (100), which isn't offered here since its calculated value depends by up to 0.2 eV on where the alloy's cell is cut. The barrier for holes, on which the type of alignment rests, failed its check, and the face's effect, alloys with In or more Al, other substrates and the gaps are unchecked.", "properties": {"barrier for electrons": {"bar": "met", "least_change_taken_as_resolved": "0.2 eV"}}, "failed": {"barrier for holes": "an error in a change of 0.133 eV, against a bar of 0.06 and 0.125 for predicting no change"}}, "warnings": "An alloy is one small ordered cell, the interfaces are undoped, and the atoms don't vibrate. Whether a layer could be grown, or would relax its strain, separate or take another structure, is untested.", "definitions": "The barrier for electrons is the second layer's conduction edge less the first's, and that for holes is the first's valence edge less the second's. Of the four methods, the last is the result, and the only one that the check against measurements speaks of. The substrate only sets the lattice in the plane. Strain is positive under tension, against a lattice that in an alloy is interpolated linearly between calculated ones.", "barriers_from_the_first_layer_into_the_second_eV": {"r²SCAN": {"electrons": -0.368, "holes": -0.034}, "HSE06": {"electrons": -0.338, "holes": -0.046}, "dielectric-dependent hybrid": {"electrons": -0.403, "holes": -0.165}, "that hybrid with spin–orbit coupling": {"electrons": -0.403, "holes": -0.165}}, "calculated_alignment": "straddling (type I)", "layers": [{"material": "β-Al₁.₅Ga₀.₅O₃", "is_an_ordered_model_of_an_alloy": true, "strains_along_the_cell_vectors_in_the_plane_percent": [0.0, 0.0], "principal_strains_in_the_plane_percent": [0.0, 0.0], "strain_along_the_growth_percent": -0.12, "mean_bonds_A": {"Al–O": 1.928, "Al–O in tetrahedra": 1.771, "Ga–O in tetrahedra": 1.837}, "electronic_permittivity_r2scan": 3.16, "share_of_exact_exchange": 0.317, "orbitals_of_the_edges_r2scan": {"valence": {"O 2p": 0.98, "Al 3p": 0.01}, "conduction": {"O 2s": 0.3, "O 2p": 0.085, "Al 3s": 0.257, "Al 3p": 0.016, "Ga 4s": 0.339}}, "gap_eV": {"r²SCAN": 4.451, "HSE06": 5.584, "dielectric-dependent hybrid": 7.041, "that hybrid with spin–orbit coupling": 7.041}, "structure_before_relaxing_A": {"symbols": ["O", "O", "O", "O", "O", "O", "O", "O", "O", "O", "O", "O", "Al", "Al", "Al", "Al", "Al", "Ga", "Al", "Ga"], "cell": [[11.919, 0.0, 0.0], [0.0, 2.942, 0.0], [-1.369916, 0.0, 5.498929]], "positions": [[1.815944, 0.0, 0.604882], [7.775444, 1.471, 0.604882], [5.559756, 0.0, 1.413225], [11.519256, 1.471, 1.413225], [9.25836, 0.0, 2.403032], [3.29886, 1.471, 2.403032], [1.290724, 0.0, 3.095897], [7.250224, 1.471, 3.095897], [4.989329, 0.0, 4.085704], [-0.970171, 1.471, 4.085704], [8.73314, 0.0, 4.894047], [2.77364, 1.471, 4.894047], [7.436386, 0.0, 1.726664], [1.476886, 1.471, 1.726664], [3.112698, 0.0, 3.772265], [9.072198, 1.471, 3.772265], [10.565457, 0.0, 1.12728], [4.605957, 1.471, 1.12728], [-0.016373, 0.0, 4.371649], [5.943127, 1.471, 4.371649]]}, "structure_after_relaxing_A": {"symbols": ["O", "O", "O", "O", "O", "O", "O", "O", "O", "O", "O", "O", "Al", "Al", "Al", "Al", "Al", "Ga", "Al", "Ga"], "cell": [[11.919, 0.0, 0.0], [0.0, 2.942, 0.0], [-1.387633, 0.0, 5.492395]], "positions": [[1.727608, -0.0, 0.600031], [7.792069, 1.471, 0.639544], [5.633842, 0.0, 1.432929], [11.488919, 1.471, 1.406764], [9.287305, 0.0, 2.391076], [3.22458, 1.471, 2.393696], [1.244062, -0.0, 3.101319], [7.306787, 1.471, 3.098699], [4.897525, -0.0, 4.059466], [-0.957552, 1.471, 4.085631], [8.803759, 0.0, 4.892364], [2.739298, 1.471, 4.852851], [7.465743, 0.0, 1.759684], [1.407232, 1.471, 1.727306], [3.065624, -0.0, 3.732711], [9.124135, 1.471, 3.765089], [10.564383, -0.0, 1.12047], [4.591898, 1.471, 1.123954], [-0.033016, 0.0, 4.371924], [5.939469, 1.471, 4.368441]]}}, {"material": "β-AlGaO₃", "is_an_ordered_model_of_an_alloy": true, "strains_along_the_cell_vectors_in_the_plane_percent": [-0.93, -1.08], "principal_strains_in_the_plane_percent": [-1.08, -0.93], "strain_along_the_growth_percent": 0.39, "mean_bonds_A": {"Al–O": 1.921, "Ga–O in tetrahedra": 1.837}, "electronic_permittivity_r2scan": 3.34, "share_of_exact_exchange": 0.3, "orbitals_of_the_edges_r2scan": {"valence": {"O 2p": 0.982, "Ga 4p": 0.006}, "conduction": {"O 2s": 0.31, "O 2p": 0.06, "Al 3s": 0.191, "Ga 4s": 0.425, "Ga 4p": 0.011}}, "gap_eV": {"r²SCAN": 4.049, "HSE06": 5.201, "dielectric-dependent hybrid": 6.473, "that hybrid with spin–orbit coupling": 6.473}, "structure_before_relaxing_A": {"symbols": ["O", "O", "O", "O", "O", "O", "O", "O", "O", "O", "O", "O", "Al", "Al", "Al", "Al", "Ga", "Ga", "Ga", "Ga"], "cell": [[11.919, 0.0, 0.0], [0.0, 2.942, 0.0], [-1.383819, 0.0, 5.579641]], "positions": [[1.814415, 0.0, 0.61376], [7.773915, 1.471, 0.61376], [5.556183, 0.0, 1.433968], [11.515683, 1.471, 1.433968], [9.252284, 0.0, 2.438303], [3.292784, 1.471, 2.438303], [1.282897, 0.0, 3.141338], [7.242397, 1.471, 3.141338], [4.978999, 0.0, 4.145673], [-0.980501, 1.471, 4.145673], [8.720766, 0.0, 4.96588], [2.761266, 1.471, 4.96588], [7.432021, 0.0, 1.752007], [1.472521, 1.471, 1.752007], [3.10316, 0.0, 3.827634], [9.06266, 1.471, 3.827634], [10.562607, 0.0, 1.143826], [4.603107, 1.471, 1.143826], [-0.027426, 0.0, 4.435814], [5.932074, 1.471, 4.435814]]}, "structure_after_relaxing_A": {"symbols": ["O", "O", "O", "O", "O", "O", "O", "O", "O", "O", "O", "O", "Al", "Al", "Al", "Al", "Ga", "Ga", "Ga", "Ga"], "cell": [[11.919, 0.0, 0.0], [0.0, 2.942, 0.0], [-1.408656, 0.0, 5.567776]], "positions": [[1.816397, 0.0, 0.659061], [7.775897, 1.471, 0.659061], [5.603683, 0.0, 1.434773], [11.563183, 1.471, 1.434773], [9.21869, 0.0, 2.45013], [3.25919, 1.471, 2.45013], [1.291655, 0.0, 3.117647], [7.251155, 1.471, 3.117647], [4.906662, 0.0, 4.133003], [-1.052838, 1.471, 4.133003], [8.693948, 0.0, 4.908715], [2.734448, 1.471, 4.908715], [7.417146, 0.0, 1.777018], [1.457646, 1.471, 1.777018], [3.093198, 0.0, 3.790758], [9.052698, 1.471, 3.790758], [10.527622, 0.0, 1.119684], [4.568122, 1.471, 1.119684], [-0.017277, 0.0, 4.448092], [5.942223, 1.471, 4.448092]]}}], "superlattice": {"thicknesses_A": {"β-Al₁.₅Ga₀.₅O₃": 13.7, "β-AlGaO₃": 13.9}, "atoms_held": [1, 4, 7, 10, 13, 16, 19, 21, 23, 25, 26, 28, 31, 34, 37, 39, 41, 44, 46, 48, 51, 53, 54, 56, 58, 60, 63, 66, 69, 72, 75, 78, 80, 82, 85, 88, 91, 93, 95, 98], "structure_before_relaxing_A": {"symbols": ["O", "O", "O", "O", "O", "O", "O", "O", "O", "O", "O", "O", "O", "O", "O", "O", "O", "O", "O", "O", "O", "O", "O", "O", "O", "O", "O", "O", "O", "O", "Al", "Al", "Al", "Al", "Al", "Al", "Al", "Al", "Al", "Al", "Al", "Al", "Al", "Ga", "Ga", "Ga", "Al", "Al", "Ga", "Ga", "O", "O", "O", "O", "O", "O", "O", "O", "O", "O", "O", "O", "O", "O", "O", "O", "O", "O", "O", "O", "O", "O", "O", "O", "O", "O", "O", "O", "O", "O", "Al", "Al", "Al", "Al", "Al", "Al", "Al", "Al", "Al", "Al", "Ga", "Ga", "Ga", "Ga", "Ga", "Ga", "Ga", "Ga", "Ga", "Ga"], "cell": [[11.919, 0.0, 0.0], [0.0, 2.942, 0.0], [4.928278, 0.0, 27.650428]], "positions": [[1.727608, 0.0, 0.600031], [12.258975, 0.0, 6.092426], [10.871342, 0.0, 11.584821], [7.792069, 1.471, 0.639544], [6.404436, 1.471, 6.131939], [5.016803, 1.471, 11.624334], [5.633842, 0.0, 1.432929], [4.246209, 0.0, 6.925324], [2.858576, 0.0, 12.417719], [11.488919, 1.471, 1.406764], [10.101286, 1.471, 6.899159], [8.713653, 1.471, 12.391554], [9.287305, 0.0, 2.391076], [7.899672, 0.0, 7.883471], [6.512039, 0.0, 13.375866], [3.22458, 1.471, 2.393696], [1.836947, 1.471, 7.886091], [12.368314, 1.471, 13.378486], [1.244062, 0.0, 3.101319], [11.775429, 0.0, 8.593714], [7.306787, 1.471, 3.098699], [5.919154, 1.471, 8.591094], [4.897525, 0.0, 4.059466], [3.509892, 0.0, 9.551861], [10.961448, 1.471, 4.085631], [9.573815, 1.471, 9.578026], [8.803759, 0.0, 4.892364], [7.416126, 0.0, 10.384759], [2.739298, 1.471, 4.852851], [13.270665, 1.471, 10.345246], [7.465743, 0.0, 1.759684], [6.07811, 0.0, 7.252079], [4.690477, 0.0, 12.744474], [1.407232, 1.471, 1.727306], [11.938599, 1.471, 7.219701], [10.550966, 1.471, 12.712096], [3.065624, 0.0, 3.732711], [1.677991, 0.0, 9.225106], [9.124135, 1.471, 3.765089], [7.736502, 1.471, 9.257484], [10.564383, 0.0, 1.12047], [9.17675, 0.0, 6.612865], [7.789117, 0.0, 12.10526], [4.591898, 1.471, 1.123954], [3.204265, 1.471, 6.616349], [13.735632, 1.471, 12.108744], [11.885984, 0.0, 4.371924], [10.498351, 0.0, 9.864319], [5.939469, 1.471, 4.368441], [4.551836, 1.471, 9.860836], [9.561986, 0.0, 17.173936], [8.15333, 0.0, 22.741712], [3.602486, 1.471, 17.173936], [14.11283, 1.471, 22.741712], [13.349272, 0.0, 17.949648], [11.940616, 0.0, 23.517424], [7.389772, 1.471, 17.949648], [5.981116, 1.471, 23.517424], [5.045279, 0.0, 18.965005], [15.555623, 0.0, 24.532781], [11.004779, 1.471, 18.965005], [9.596123, 1.471, 24.532781], [10.4459, 0.0, 14.064746], [9.037244, 0.0, 19.632522], [7.628588, 0.0, 25.200298], [4.4864, 1.471, 14.064746], [14.996744, 1.471, 19.632522], [13.588088, 1.471, 25.200298], [14.060907, 0.0, 15.080102], [12.652251, 0.0, 20.647878], [11.243595, 0.0, 26.215654], [8.101407, 1.471, 15.080102], [6.692751, 1.471, 20.647878], [5.284095, 1.471, 26.215654], [5.929193, 0.0, 15.855814], [4.520537, 0.0, 21.42359], [15.030881, 0.0, 26.991366], [11.888693, 1.471, 15.855814], [10.480037, 1.471, 21.42359], [9.071381, 1.471, 26.991366], [15.162735, 0.0, 18.291893], [13.754079, 0.0, 23.859669], [9.203235, 1.471, 18.291893], [7.794579, 1.471, 23.859669], [12.247443, 0.0, 14.737857], [10.838787, 0.0, 20.305633], [9.430131, 0.0, 25.873409], [6.287943, 1.471, 14.737857], [4.879287, 1.471, 20.305633], [15.389631, 1.471, 25.873409], [6.354211, 0.0, 17.634559], [4.945555, 0.0, 23.202335], [12.313711, 1.471, 17.634559], [10.905055, 1.471, 23.202335], [9.136968, 0.0, 15.395191], [7.728312, 0.0, 20.962967], [6.319656, 0.0, 26.530743], [3.177468, 1.471, 15.395191], [13.687812, 1.471, 20.962967], [12.279156, 1.471, 26.530743]]}, "structure_after_relaxing_A": {"symbols": ["O", "O", "O", "O", "O", "O", "O", "O", "O", "O", "O", "O", "O", "O", "O", "O", "O", "O", "O", "O", "O", "O", "O", "O", "O", "O", "O", "O", "O", "O", "Al", "Al", "Al", "Al", "Al", "Al", "Al", "Al", "Al", "Al", "Al", "Al", "Al", "Ga", "Ga", "Ga", "Al", "Al", "Ga", "Ga", "O", "O", "O", "O", "O", "O", "O", "O", "O", "O", "O", "O", "O", "O", "O", "O", "O", "O", "O", "O", "O", "O", "O", "O", "O", "O", "O", "O", "O", "O", "Al", "Al", "Al", "Al", "Al", "Al", "Al", "Al", "Al", "Al", "Ga", "Ga", "Ga", "Ga", "Ga", "Ga", "Ga", "Ga", "Ga", "Ga"], "cell": [[11.919, 0.0, 0.0], [0.0, 2.942, 0.0], [4.928278, 0.0, 27.650428]], "positions": [[1.761543, 0.0, 0.641657], [12.258975, 0.0, 6.092426], [10.880004, -0.0, 11.57928], [7.789145, 1.471, 0.634579], [6.404436, 1.471, 6.131939], [5.008667, 1.471, 11.621243], [5.62519, -0.0, 1.422246], [4.246209, 0.0, 6.925324], [2.850437, -0.0, 12.412036], [11.489674, 1.471, 1.378585], [10.101286, 1.471, 6.899159], [8.715686, 1.471, 12.411638], [9.287618, -0.0, 2.384975], [7.899672, 0.0, 7.883471], [6.492294, -0.0, 13.372172], [3.230761, 1.471, 2.403202], [1.836947, 1.471, 7.886091], [12.384922, 1.471, 13.388004], [1.242298, 0.0, 3.104213], [11.775429, 0.0, 8.593714], [7.30376, 1.471, 3.093634], [5.919154, 1.471, 8.591094], [4.900408, 0.0, 4.062928], [3.509892, 0.0, 9.551861], [10.963549, 1.471, 4.078203], [9.573815, 1.471, 9.578026], [8.803759, 0.0, 4.892364], [7.421979, 0.0, 10.391014], [2.739298, 1.471, 4.852851], [13.268766, 1.471, 10.342503], [7.459621, -0.0, 1.752662], [6.07811, 0.0, 7.252079], [4.672407, -0.0, 12.736439], [1.404349, 1.471, 1.74731], [11.938599, 1.471, 7.219701], [10.563618, 1.471, 12.707328], [3.073867, 0.0, 3.733267], [1.677991, 0.0, 9.225106], [9.123052, 1.471, 3.759483], [7.736502, 1.471, 9.257484], [10.553299, -0.0, 1.097978], [9.17675, 0.0, 6.612865], [7.78879, 0.0, 12.116421], [4.581856, 1.471, 1.109154], [3.204265, 1.471, 6.616349], [13.733283, 1.471, 12.105495], [11.885984, 0.0, 4.371924], [10.498564, -0.0, 9.861145], [5.939469, 1.471, 4.368441], [4.550481, 1.471, 9.858392], [9.567955, 0.0, 17.180215], [8.15333, 0.0, 22.741712], [3.600199, 1.471, 17.171177], [14.11283, 1.471, 22.741712], [13.349272, 0.0, 17.949648], [11.943552, 0.0, 23.521653], [7.389772, 1.471, 17.949648], [5.984076, 1.471, 23.507216], [5.045279, 0.0, 18.965005], [15.553187, 0.0, 24.534505], [11.004779, 1.471, 18.965005], [9.593801, 1.471, 24.528164], [10.42525, -0.0, 14.059461], [9.037244, 0.0, 19.632522], [7.629725, -0.0, 25.192963], [4.50255, 1.471, 14.0733], [14.996744, 1.471, 19.632522], [13.594296, 1.471, 25.211929], [14.052548, -0.0, 15.074328], [12.652251, 0.0, 20.647878], [11.233395, -0.0, 26.206917], [8.103059, 1.471, 15.102962], [6.692751, 1.471, 20.647878], [5.287271, 1.471, 26.179943], [5.936697, -0.0, 15.850338], [4.520537, 0.0, 21.42359], [15.073681, 0.0, 27.033176], [11.879261, 1.471, 15.852668], [10.480037, 1.471, 21.42359], [9.066064, 1.471, 26.986826], [15.162735, 0.0, 18.291893], [13.762427, 0.0, 23.860074], [9.203235, 1.471, 18.291893], [7.793995, 1.471, 23.853151], [12.229202, -0.0, 14.729563], [10.838787, 0.0, 20.305633], [9.422932, -0.0, 25.866664], [6.300956, 1.471, 14.733781], [4.879287, 1.471, 20.305633], [15.388541, 1.471, 25.893724], [6.354503, -0.0, 17.63133], [4.945555, 0.0, 23.202335], [12.312206, 1.471, 17.632071], [10.905055, 1.471, 23.202335], [9.138029, 0.0, 15.406023], [7.728312, 0.0, 20.962967], [6.309262, -0.0, 26.505739], [3.174819, 1.471, 15.391797], [13.687812, 1.471, 20.962967], [12.267527, 1.471, 26.516111]]}}, "run_times": ["r²SCAN relaxation of a strained layer in the DFT code, 2 runs (20 atoms): 24 s each on 16 vCPUs (Intel Xeon).", "r²SCAN bands and permittivity of a strained layer in the DFT code, 2 runs (20 atoms): 84 to 117 s each on 16 vCPUs (AMD EPYC, Intel Xeon).", "r²SCAN, HSE06, dielectric-dependent hybrid and spin–orbit levels of a strained layer in the DFT code, 2 runs (20 atoms): 66 to 73 s each on 16 vCPUs (AMD EPYC, Intel Xeon).", "r²SCAN relaxation of the superlattice (100 atoms): 47 s on 16 vCPUs (AMD EPYC)."]}